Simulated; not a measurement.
{"formula": "NaNpBr4", "space_group": "Imma", "property": "band gap", "method": {"name": "HSE06, without phonons or spin–orbit coupling", "program": "dft", "known_error": "We have no test on such magnets, and in our tests on four magnetic dioxides of actinides HSE06 missed the measured gap by 0.3 eV on average."}, "notes": ["Whether the gap is direct is judged in the zone of the magnetic cell, which is twice as large as the crystal's primitive cell and folds its bands.", "Spin–orbit coupling, which is left out, splits a partly filled f shell, and may change this gap markedly.", "The remaining notes are on the crystal's structure and ground state.", "A partly filled 5f shell has several states in r²SCAN, and a calculation can end in one that is up to 0.1 eV per atom above the lowest, with another gap and another ranking of the magnetic orders.", "The ground state's moments on neptunium are the spins alone, without the orbital moments that spin–orbit coupling brings. The real moments on neptunium, and their order, may be quite different, or they may vanish.", "r²SCAN puts the filled 5f levels of neptunium too high and the empty ones too low, so the real gap may be much wider than r²SCAN's, as it was by 1.5 to 2 eV in our tests of three dioxides.", "r²SCAN+rVV10 can choose the wrong magnetic order, or give one to a crystal that really has none."], "caution": "The crystal's structure or ground state is in some doubt; see the notes after the results.", "structure": {"cell": {"a": 8.123, "b": 8.679, "c": 11.706}, "sites": [["Na", "4c", 0.25, 0.25, 0.25], ["Np", "4a", 0, 0, 0], ["Br", "8h", 0, 0.0128, 0.2432], ["Br", "8i", 0.2435, 0.25, 0.9976]], "relaxed_in": "r²SCAN+rVV10", "starting_structure": "a calculated one from the Alexandria database"}, "values": {"band_gap_eV": 3.13, "gap_type": "direct", "least_direct_gap_eV": 3.13, "band_gap_with_spin_orbit_eV": null}, "ground_state": {"method": "r²SCAN+rVV10", "program": "dft", "energy_above_hull_meV_per_atom": 80, "band_gap_eV": 1.69, "band_gap_with_spin_orbit_eV": 1.62, "magnetic_order": "antiferromagnetic", "kind_of_order_is_decided_in_this_method": false}, "notes_on_the_results": {"notes": ["HSE06 with spin–orbit coupling isn't set up here for magnets. The change that the coupling makes in r²SCAN+rVV10 would leave a gap of 3.06 eV, but what it does to this partly filled shell there needn't hold in HSE06.", "The remaining notes are on the crystal's structure and ground state.", "Its orders lie further apart than couplings of spins could put them, mostly by their fillings of the 5f orbitals, so the order is in doubt."]}, "run_times": {"this_property": ["HSE06 single point with band energies, 2 runs (24 atoms, 15 k-points, bands at 5 k-points, spin-polarised): 16 to 20 min each on 32 vCPUs (Intel Xeon).", "PBEsol+U single point, with its SCF unconverged (24 atoms, 3 k-points, spin-polarised): 1.8 min on 4 vCPUs (Intel Xeon).", "PBEsol+U single point, 2 runs (24 atoms, 3 k-points, spin-polarised): 19 s to 4.6 min each on 4 vCPUs (Intel Xeon).", "PBEsol+U search for the lowest filling of the orbitals (24 atoms, 3 k-points, spin-polarised, light settings): 3.3 min on 4 vCPUs (Intel Xeon).", "Together these used 20 vCPU-hours."]}}